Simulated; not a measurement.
{"material": "amorphous SiO₂/largely crystalline HfO₂ with an oxide layer of 75% Ca and 25% Sn", "family": "dipole layers between amorphous silica and largely crystalline hafnia", "design": {"dopant": "Sn", "codopant": "Ca", "share": 75}, "added_cations_1e14_per_cm2": {"Ca": 5.44, "Sn": 1.81}, "method": "Learned potentials made this structure. NEP89 quenched the two films, and PET-MAD relaxed them, and then, with every mass set to 25 u, melted the middle of the stack at 5000 K, held it at 3200 K for 4.5 ps, cooled it to 1400 K in 9 ps and then to 100 K, and relaxed it. r²SCAN at 500 eV (PAW, Γ point, dipole correction) then relaxed it for up to 12 steps, towards 0.12 eV/Å. Atoms tagged 0 stayed where the potentials put them, and those tagged 2 moved as one body. The undoped stacks' and crystalline oxides' values were calculated beforehand in the DFT code, with the same PAW files. A threshold shift is the vacuum step of a blank, which is the same stack with a layer of HfO₂, less this stack's.", "check_against_measurements": "This method missed its check: for six elements, differences between mean shifts were 0.32 V off, where 0.25 was allowed and predicting no change gives 0.44. That supports a large change's direction, and not its size. The other quantities are unchecked. No measured shift was compared for Ca. No measured shift was compared for Sn.", "limits": "There is no silicon channel, gate metal or fixed charge, and the layer was put at the interface by hand. The potentials have no explicit long-range electrostatics. PET-MAD's energies favour large dipoles more than r²SCAN's do, so it probably exaggerates differences between layers. The slab's free faces can set its gap. The melt's height is fixed by an assumed volume for each oxide, which the added thickness mostly repeats.", "note": "This is one small glass. Its step scatters from glass to glass by 0.6 to 1.2 V, depending on the layer, so only the mean of many is a prediction. A state's shares are as the DFT code divides it among the atoms, and another division would give other shares.", "zero_of_the_shifts": "The blank only adds HfO₂ to HfO₂, which should shift nothing, yet its vacuum step lies 0.26 ± 0.05 V from that of the stack with no layer, for an unknown cause. So the zero of these shifts is unsure by about that much, and those from the blank were mostly more negative than the measured ones.", "threshold_shift_of_all_cells_V": {"mean": -0.666, "standard_error": 0.08, "cells": 123, "mean_from_the_stack_with_no_layer": -0.394}, "r2SCAN": {"vacuum_step_hafnia_less_silica_eV": -1.857, "slab_gap_eV": 3.269, "highest_filled_state_shares": {"O": 0.94, "Si": 0.03, "Hf": 0.0, "Ca": 0.02, "Sn": 0.0}, "lowest_empty_state_shares": {"O": 0.58, "Si": 0.04, "Hf": 0.14, "Ca": 0.05, "Sn": 0.19}, "threshold_shift_V": 0.264, "largest_force_left_eV_per_angstrom": 0.114, "dopants": {"Ca": {"effective_coordination_number": 4.85, "oxygen_bond_angstrom": 2.355, "share_of_its_oxygens_on_Si": 0.52, "share_of_its_oxygens_on_Hf": 0.52}, "Sn": {"effective_coordination_number": 5.28, "oxygen_bond_angstrom": 2.039, "share_of_its_oxygens_on_Si": 0.27, "share_of_its_oxygens_on_Hf": 0.73}}, "Si_O_Si_bridges": 43, "oxygens_on_one_Si": 10, "O_O_bonds": 0}, "structure_from_the_learned_potentials": {"cell_angstrom": [10.5, 10.5, 29.0], "elements": "O O O Si O Si O Si O O O Si Si O Si O Si O O Si O O O Si Si O O O Si Si O Si O Si O Si O Si O Si O O Si O Si O O O O Si O O O O O O O O O O Si O Si O Si O O O O O Si O O O O O Hf O Hf Hf Hf Hf O O O O Hf O O Hf O O Hf O O Hf O O Hf O O O Hf O O O O Hf O Hf Hf O O O Hf O Hf O Hf O Hf O O Hf O O O O O O O O O O Hf Hf O Hf O Hf O O Hf O Ca O Ca O O Ca Sn O Ca Ca Sn O O O O Ca O O", "tags": "000101100101110000010110110111000110101010011011010010101100001101010001111121112211212122222212221121112121221222111212111222212112112122122112111111111111111111", "positions_angstrom": [[5.747, 2.725, 7.769], [1.735, 3.892, 5.8], [0.318, 4.396, 7.947], [6.13, 3.22, 9.257], [6.294, 5.914, 7.629], [3.503, 3.561, 10.489], [2.272, 4.215, 9.705], [0.259, 4.372, 6.319], [9.318, 0.576, 5.538], [0.54, 0.171, 12.486], [5.131, 6.697, 5.533], [3.056, 7.871, 12.088], [0.84, 4.888, 9.386], [9.59, 8.884, 14.13], [8.843, 1.992, 6.199], [10.344, 5.91, 5.916], [7.461, 5.685, 8.731], [9.013, 8.357, 6.178], [1.593, 8.544, 7.902], [7.278, 5.256, 11.693], [6.5, 4.325, 5.578], [5.212, 10.097, 10.973], [4.683, 7.679, 12.215], [5.953, 2.95, 6.18], [1.477, 8.051, 9.452], [9.461, 2.782, 12.646], [3.918, 0.04, 8.765], [10.341, 4.289, 10.51], [9.961, 4.189, 12.097], [4.694, 0.777, 10.089], [9.634, 3.344, 5.709], [9.035, 6.769, 6.38], [1.346, 0.962, 8.571], [2.352, 4.975, 13.012], [5.219, 10.492, 16.334], [6.416, 5.857, 6.0], [2.826, 8.113, 10.45], [2.049, 9.017, 6.42], [6.116, 1.722, 9.947], [10.226, 0.905, 8.602], [7.119, 6.239, 10.272], [4.352, 7.884, 7.872], [3.193, 3.701, 6.528], [0.969, 6.508, 9.458], [5.869, 7.382, 13.325], [0.735, 9.336, 5.562], [2.314, 6.475, 12.402], [4.862, 4.108, 9.79], [9.304, 1.963, 7.768], [8.297, 9.38, 13.231], [8.743, 6.346, 7.953], [9.842, 10.011, 7.875], [0.787, 4.536, 13.005], [4.4, 3.028, 5.615], [0.44, 8.985, 10.307], [3.531, 5.275, 7.009], [3.602, 1.935, 10.551], [3.365, 4.069, 12.043], [7.236, 1.981, 5.864], [2.794, 10.474, 6.527], [9.833, 9.723, 6.275], [7.792, 6.409, 5.425], [10.254, 10.16, 11.189], [6.284, 5.848, 12.877], [3.943, 6.858, 6.635], [9.819, 0.896, 10.176], [7.516, 4.09, 9.048], [8.813, 5.373, 12.241], [2.828, 7.73, 5.822], [3.059, 2.506, 7.65], [2.815, 0.906, 7.88], [8.765, 9.718, 11.694], [7.192, 2.982, 14.604], [6.791, 3.743, 11.56], [7.879, 6.268, 16.311], [5.498, 5.015, 16.139], [0.383, 5.659, 23.145], [7.226, 8.197, 13.04], [8.714, 9.78, 17.603], [0.231, 1.679, 19.421], [2.134, 8.323, 22.04], [7.382, 5.659, 23.145], [6.066, 6.264, 18.768], [2.292, 7.968, 19.515], [7.383, 6.912, 21.561], [7.805, 4.092, 18.253], [9.132, 8.322, 22.043], [9.12, 2.912, 19.969], [7.38, 4.188, 21.757], [5.629, 3.072, 22.047], [0.381, 9.438, 21.757], [9.13, 4.511, 23.572], [7.383, 0.407, 23.151], [7.38, 1.661, 21.569], [4.731, 1.819, 14.704], [0.382, 0.406, 23.151], [5.637, 9.76, 23.572], [2.132, 4.509, 23.574], [6.63, 1.137, 15.355], [2.089, 2.569, 19.94], [7.385, 9.44, 21.753], [5.262, 8.483, 19.904], [6.062, 6.997, 16.7], [5.823, 3.454, 19.949], [5.627, 1.704, 23.523], [1.419, 8.523, 15.78], [2.13, 6.952, 23.512], [10.03, 4.627, 17.945], [5.632, 6.954, 23.514], [3.881, 5.659, 23.143], [7.437, 5.357, 19.802], [3.878, 4.186, 21.754], [9.13, 9.758, 23.575], [9.134, 1.702, 23.523], [3.45, 1.076, 16.068], [5.361, 1.059, 19.049], [7.22, 2.123, 19.069], [2.129, 1.699, 23.525], [5.025, 9.719, 18.273], [5.629, 4.514, 23.569], [3.906, 2.905, 19.192], [5.445, 7.531, 14.841], [0.445, 10.448, 18.446], [2.13, 3.069, 22.049], [0.382, 6.911, 21.559], [3.882, 6.912, 21.559], [2.134, 9.757, 23.57], [6.88, 8.862, 17.539], [9.134, 6.952, 23.517], [9.976, 8.278, 17.546], [4.21, 7.661, 17.536], [0.382, 1.659, 21.567], [0.894, 5.751, 17.138], [1.642, 0.864, 15.115], [9.13, 3.071, 22.048], [4.03, 6.848, 19.39], [3.879, 1.66, 21.567], [5.635, 8.323, 22.04], [3.599, 4.896, 18.925], [3.884, 0.406, 23.15], [3.886, 9.439, 21.756], [0.415, 2.869, 17.908], [1.469, 8.837, 17.837], [0.382, 4.186, 21.757], [5.132, 3.888, 13.839], [9.22, 5.878, 19.398], [5.15, 8.192, 9.79], [7.512, 0.236, 13.677], [9.366, 4.1, 16.061], [7.7, 1.675, 11.778], [7.349, 4.189, 16.245], [6.806, 2.23, 17.086], [9.934, 2.248, 14.901], [3.006, 4.964, 16.651], [1.081, 9.674, 14.178], [3.035, 4.817, 14.429], [3.083, 10.205, 17.675], [8.484, 0.552, 19.099], [3.474, 2.65, 17.267], [10.031, 6.955, 15.708], [8.608, 0.488, 16.066], [2.588, 8.994, 13.095]]}, "structure_after_r2SCAN": {"cell_angstrom": [10.5, 10.5, 29.0], "elements": "O O O Si O Si O Si O O O Si Si O Si O Si O O Si O O O Si Si O O O Si Si O Si O Si O Si O Si O Si O O Si O Si O O O O Si O O O O O O O O O O Si O Si O Si O O O O O Si O O O O O Hf O Hf Hf Hf Hf O O O O Hf O O Hf O O Hf O O Hf O O Hf O O O Hf O O O O Hf O Hf Hf O O O Hf O Hf O Hf O Hf O O Hf O O O O O O O O O O Hf Hf O Hf O Hf O O Hf O Ca O Ca O O Ca Sn O Ca Ca Sn O O O O Ca O O", "tags": "000101100101110000010110110111000110101010011011010010101100001101010001111121112211212122222212221121112121221222111212111222212112112122122112111111111111111111", "positions_angstrom": [[5.747, 2.725, 7.769], [1.735, 3.892, 5.8], [0.318, 4.396, 7.947], [6.124, 3.219, 9.3], [6.294, 5.914, 7.629], [3.448, 3.548, 10.426], [2.209, 4.186, 9.661], [0.259, 4.372, 6.319], [9.318, 0.576, 5.538], [0.371, 0.085, 12.432], [5.131, 6.697, 5.533], [2.988, 7.84, 11.984], [0.786, 4.876, 9.39], [9.457, 8.698, 13.913], [8.843, 1.992, 6.199], [10.344, 5.91, 5.916], [7.461, 5.685, 8.731], [9.013, 8.357, 6.178], [1.593, 8.544, 7.902], [7.194, 5.172, 11.616], [6.5, 4.325, 5.578], [5.13, 10.1, 11.023], [4.597, 7.554, 12.053], [5.953, 2.95, 6.18], [1.438, 8.018, 9.415], [9.413, 2.691, 12.599], [3.918, 0.04, 8.765], [10.268, 4.282, 10.497], [9.87, 4.117, 12.072], [4.659, 0.77, 10.099], [9.634, 3.344, 5.709], [9.035, 6.769, 6.38], [1.346, 0.962, 8.571], [2.228, 4.988, 12.91], [5.042, 10.347, 16.069], [6.416, 5.857, 6.0], [2.795, 8.094, 10.363], [2.049, 9.017, 6.42], [6.074, 1.676, 9.913], [10.226, 0.905, 8.602], [7.096, 6.224, 10.265], [4.352, 7.884, 7.872], [3.193, 3.701, 6.528], [0.92, 6.488, 9.444], [5.763, 7.246, 13.161], [0.735, 9.336, 5.562], [2.167, 6.489, 12.317], [4.799, 4.097, 9.733], [9.304, 1.963, 7.768], [8.172, 9.21, 13.026], [8.743, 6.346, 7.953], [9.842, 10.011, 7.875], [0.673, 4.538, 12.974], [4.4, 3.028, 5.615], [0.389, 8.934, 10.259], [3.531, 5.275, 7.009], [3.564, 1.93, 10.546], [3.254, 4.083, 11.965], [7.236, 1.981, 5.864], [2.794, 10.474, 6.527], [9.833, 9.723, 6.275], [7.792, 6.409, 5.425], [10.15, 10.085, 11.102], [6.141, 5.686, 12.781], [3.943, 6.858, 6.635], [9.78, 0.879, 10.155], [7.516, 4.09, 9.048], [8.69, 5.261, 12.255], [2.828, 7.73, 5.822], [3.059, 2.506, 7.65], [2.815, 0.906, 7.88], [8.647, 9.599, 11.505], [6.982, 2.835, 14.316], [6.727, 3.662, 11.34], [7.675, 6.157, 15.983], [5.322, 4.883, 15.888], [0.132, 5.552, 22.825], [7.131, 8.005, 12.803], [8.559, 9.629, 17.343], [-0.048, 1.497, 19.105], [1.884, 8.216, 21.72], [7.131, 5.553, 22.825], [5.84, 6.135, 18.506], [2.064, 7.827, 19.251], [7.133, 6.805, 21.241], [7.56, 3.971, 17.936], [8.882, 8.216, 21.723], [8.902, 2.857, 19.64], [7.13, 4.081, 21.437], [5.379, 2.965, 21.727], [0.131, 9.331, 21.437], [8.88, 4.405, 23.252], [7.133, 0.3, 22.831], [7.13, 1.554, 21.249], [4.535, 1.68, 14.455], [0.132, 0.299, 22.831], [5.386, 9.653, 23.252], [1.882, 4.403, 23.255], [6.434, 0.991, 15.083], [1.8, 2.483, 19.602], [7.134, 9.334, 21.434], [5.039, 8.344, 19.611], [5.896, 6.868, 16.476], [5.601, 3.318, 19.639], [5.377, 1.597, 23.203], [1.3, 8.272, 15.518], [1.88, 6.845, 23.193], [9.797, 4.426, 17.712], [5.382, 6.848, 23.195], [3.63, 5.552, 22.823], [7.209, 5.216, 19.516], [3.628, 4.079, 21.435], [8.88, 9.651, 23.255], [8.883, 1.595, 23.203], [3.277, 0.93, 15.83], [5.178, 0.905, 18.766], [7.001, 1.99, 18.773], [1.879, 1.593, 23.206], [4.826, 9.578, 17.992], [5.379, 4.407, 23.249], [3.66, 2.758, 18.934], [5.299, 7.486, 14.647], [0.246, 10.255, 18.178], [1.88, 2.962, 21.73], [0.131, 6.804, 21.24], [3.632, 6.805, 21.24], [1.884, 9.65, 23.25], [6.706, 8.727, 17.3], [8.884, 6.846, 23.197], [9.803, 8.12, 17.206], [3.979, 7.499, 17.257], [0.131, 1.552, 21.248], [0.689, 5.541, 16.957], [1.45, 0.682, 14.98], [8.88, 2.964, 21.729], [3.803, 6.712, 19.112], [3.629, 1.554, 21.248], [5.384, 8.216, 21.721], [3.397, 4.75, 18.692], [3.634, 0.3, 22.83], [3.636, 9.332, 21.436], [0.07, 2.584, 17.499], [1.287, 8.666, 17.555], [0.132, 4.079, 21.438], [4.91, 3.78, 13.703], [8.978, 5.743, 19.103], [5.146, 8.239, 9.766], [7.353, 0.038, 13.482], [9.18, 4.047, 15.782], [7.65, 1.595, 11.726], [7.167, 4.068, 15.931], [6.636, 2.066, 16.795], [9.9, 2.069, 14.906], [2.824, 4.876, 16.472], [0.942, 9.493, 14.006], [2.923, 4.819, 14.313], [2.891, 10.054, 17.417], [8.362, 0.476, 18.816], [3.268, 2.518, 17.009], [9.863, 6.703, 15.415], [8.455, 0.336, 15.829], [2.554, 9.006, 12.958]]}, "run_times": ["melt and quench of 2 cells with the learned potential PET-MAD, 64 runs (162 atoms): 1,901 to 6,134 s each on 4 vCPUs (AMD EPYC, Intel Xeon).", "r²SCAN relaxation, 128 runs (162 atoms): 123 to 1,045 s each on 16 vCPUs (AMD EPYC, Intel Xeon).", "HSE06 single point, 4 runs (162 atoms): 644 to 1,051 s each on 16 vCPUs (Intel Xeon)."]}